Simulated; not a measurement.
{"step": "CH3C(C)CHC(CH3)CH2O* + O* → CH3C(C)CHC(CH3)CHO* + OH*", "face": "Ru(10-11)", "about": "Part of a network of reactions for the thermal atomic layer deposition of Ru on itself. The slab was cut from the crystal at rev-vdW-DF2's lattice (a = 2.711, c = 4.276 Å), and is 6.5 Å thick, with its lowest 50% of atoms held. In rev-vdW-DF2 its surface energy is 10% above that of the lowest face that was tried, (0001). In rev-vdW-DF2's tests of this slab with Cl, CO and an adatom, a finer k-mesh than the energies' moved an energy of adsorption by up to 0.02 eV (1.0%), a wider cell (where the site was the same) by 0.008 eV (0.4%), and more held layers by 0.09 eV (4.8%), where the percentages are of those energies' mean size.", "method": "Plane-wave PAW DFT in our DFT code. rev-vdW-DF2 made the structures and vibrations, from starts that learned potentials proposed, and r²SCAN+rVV10, optB88-vdW and RPBE are single points on those structures. optB88-vdW is close kin to rev-vdW-DF2, so their agreement shows little, and RPBE has no dispersion, so it binds large fragments too weakly. A star marks what is adsorbed. Each fragment is alone in its cell on a clean face, where a film that grows is crowded and rough. Energies are electronic, with no zero-point energy unless they say so. The slab is Ru56, with its lowest 28 atoms held, in a cell of 0.93 nm² by 25 Å, with a dipole correction. Its k-mesh is 2×2 shifted for structures and 3×3 for energies, which are extrapolated from a Gaussian smearing of 0.2 eV. Each energy had a search for lower electronic states. rev-vdW-DF2's also tested for a magnet, and the other methods have spin only where it found one. Wavenumbers are with the slab held still, so by the reduced mass the stretch of a bond to one of its atoms is too low, by up to about half where that atom is much the lighter. Reactants and products are each at their lowest found, and apart, from runs that aren't among those timed here. Atoms count as bonded within 1.22 times the sum of their covalent radii plus 0.1 Å, and hollows of different stacking aren't told apart.", "search": "The learned potential PET-MAD began 18 scans and 40 guesses with the bonds half made, and refined the lowest, which it also tried at 24 other places. Another learned potential climbed from 32 copies of the lowest tops. DFT tried 1 of the lowest paths, and a lower one may exist. Moves between sites and conformers are taken to be faster than the step. One calculator jumped between all these structures, which is the likely cause of any warning on its trajectory's energy.", "known_errors": ["Against 15 barriers of small molecules on Ru, Rh, Ir and NiAl, derived from measurements (three are those of functionals that match molecular beams, one of them RPBE), the mean absolute error was 0.41 eV (46% of the mean size) in rev-vdW-DF2, 0.50 (55%) in r²SCAN+rVV10, 0.35 (39%) in optB88-vdW and 0.16 (18%) in RPBE. On average rev-vdW-DF2 put the 7 from the gas 0.56 eV (77%) too low, the 5 splittings on the surface 0.29 eV (31%) too low and the 3 recombinations 0.28 eV (22%) too high. In rev-vdW-DF2, 29 differences between them of over 0.2 eV (0.87 on average) were 58% off, and 86% had the right sign. So rev-vdW-DF2 missed our pass mark (0.2 eV and 25%, with differences under 50% off and 85% right in sign). RPBE met it. Trends between faces are barely tested. No measured case had a halogen, a precursor or a large ligand, or was on Mo or a silicide.", "A random 162 steps were searched again on PET-MAD alone, about three times as hard and from another seed. In rev-vdW-DF2 its top was over 0.1 eV lower (about 14% of a typical barrier) in 24, and that much higher in 11. Only 10 of the lower ones were converged saddles that lead to the products, and those were at most 0.5 eV lower.", "As a test of the program alone, VASP made r²SCAN+rVV10 single points on the same structures for 1099 steps of smaller fragments without spin. Its barriers differed from our DFT code's by a mean 0.004 eV (0.6% of their mean size), and by at most 0.03."], "outcome": "The top is a saddle that was converged on DFT's forces, with a negative curvature along its mode. DFT relaxations from its two sides gave the structures before and after it. Those could stop at 0.05 eV/Å, so either may be a shelf and no true minimum.", "top_above_the_reactants_eV": {"rev-vdW-DF2": 1.49, "r²SCAN+rVV10": 1.65, "optB88-vdW": 1.51, "RPBE": 1.44, "range": "0.21 eV, 14% of their mean size (0.16 eV without RPBE)"}, "reaction_energy_eV": {"rev-vdW-DF2": -0.2, "r²SCAN+rVV10": -0.28, "optB88-vdW": -0.12, "RPBE": -0.1, "range": "0.18 eV, 103% of their mean size (0.16 eV without RPBE)", "signs": "agree"}, "rates": {"about": "By transition-state theory, at kT/h over the highest in free energy of the top and the two sides, with no tunnelling, diffusion or count of equivalent paths. Where two fragments meet, a constant is per site, and is to be multiplied by both coverages. The adsorbate's atoms vibrate harmonically on a rigid slab, with imaginary modes and those under 50 cm⁻¹ raised to that, which understates the entropy of what is loosely bound.", "°C": [200, 300, 400], "forward": {"rev-vdW-DF2_zero_point_change_to_the_top_eV": -0.2, "rev-vdW-DF2_prefactor_over_the_top_at_300_°C_per_s": "1.7e+13", "log10_rate_constant_per_s": {"rev-vdW-DF2": [-0.6, 1.9, 3.7], "r²SCAN+rVV10": [-2.4, 0.4, 2.4], "optB88-vdW": [-0.9, 1.7, 3.5], "RPBE": [-0.1, 2.3, 4.0], "range": [2.3, 1.9, 1.6], "range_without_RPBE": [1.8, 1.5, 1.3]}}, "backward": {"rev-vdW-DF2_zero_point_change_to_the_top_eV": -0.13, "rev-vdW-DF2_prefactor_over_the_top_at_300_°C_per_s": "8.0e+12", "log10_rate_constant_per_s": {"rev-vdW-DF2": [-3.8, -0.8, 1.2], "r²SCAN+rVV10": [-6.4, -3.0, -0.7], "optB88-vdW": [-3.2, -0.4, 1.6], "RPBE": [-2.2, 0.4, 2.3], "range": [4.2, 3.4, 3.0], "range_without_RPBE": [3.2, 2.6, 2.3]}}}, "in_rev-vdW-DF2": {"apart": {"CH3C(C)CHC(CH3)CH2O*": "C to 4 Ru; C to 1 Ru (×3); O to 2 Ru", "O*": "O to 3 Ru", "CH3C(C)CHC(CH3)CHO*": "C to 4 Ru; C to 1 Ru (×3); C to 2 Ru; O to 2 Ru", "OH*": "O to 3 Ru"}, "along_the_path": {"before": {"eV_against_the_top_on_the_structures_mesh": -0.84, "parting_C14–H15_Å": 1.1, "forming_H15–O18_Å": 2.14, "bonded": "C to 4 Ru; C to 1 Ru (×3); O to 1 Ru; O to 3 Ru"}, "top": {"eV_against_the_top_on_the_structures_mesh": 0.0, "parting_C14–H15_Å": 1.41, "forming_H15–O18_Å": 1.2, "bonded": "C to 4 Ru; C to 1 Ru (×2); C to 2 Ru; O to 1 Ru; O to 3 Ru"}, "after": {"eV_against_the_top_on_the_structures_mesh": -0.56, "parting_C14–H15_Å": 2.56, "forming_H15–O18_Å": 0.97, "bonded": "C to 4 Ru; C to 1 Ru (×2); C to 2 Ru; O to 1 Ru; O to 3 Ru"}}, "at_the_top": {"bonds_to_the_slab_Å": {"C1–Ru(s)": [2.11, 2.13, 2.13, 2.22], "C2–Ru(s)": [2.24], "C7–Ru(s)": [2.25, 2.52], "C9–Ru(s)": [2.26], "O17–Ru(s)": [1.99], "O18–Ru(s)": [2.07, 2.08, 2.22]}, "own_bonds_Å": {"C1–C2": 1.45, "C2–C3": 1.51, "C2–C7": 1.49, "C7–C9": 1.45, "C9–C10": 1.51, "C9–C14": 1.47, "C14–O17": 1.34, "H15–O18": 1.2}, "bader_charge_e": -1.75, "bader_charges_e": {"C1": -0.57, "C2": -0.05, "C3": 0.03, "C7": -0.18, "C9": -0.09, "C10": 0.03, "C14": 0.48, "O17": -1.01, "O18": -0.93}, "work_function_eV": {"clean": 5.2, "with_it": 4.36}, "d_band_centre_of_the_bonded_atoms_when_clean_eV": -1.38, "largest_move_of_a_slab_atom_Å": 0.13, "wavenumbers_cm-1": "1459i 111 115 129 156 169 194 210 263 287 291 299 333 341 387 400 418 452 492 520 545 557 620 712 850 874 901 946 970 994 1006 1120 1143 1177 1182 1227 1231 1257 1311 1332 1347 1352 1407 1417 1423 1434 2763 2880 2904 2909 2961 2987 3001 3022", "structure_Å": "C1 0.00 0.00 0.89; C2 1.01 0.47 1.82; C3 0.70 1.42 2.95; H4 1.49 2.16 3.11; H5 0.56 0.85 3.88; H6 -0.23 1.97 2.73; C7 2.15 -0.49 1.87; H8 1.82 -1.55 1.93; C9 3.51 -0.31 2.35; C10 3.97 0.92 3.10; H11 3.59 1.84 2.65; H12 3.64 0.89 4.15; H13 5.07 0.98 3.09; C14 4.28 -1.54 2.61; H15 5.56 -1.36 2.05; H16 4.64 -1.66 3.65; O17 3.91 -2.69 2.03; O18 6.48 -1.41 1.27; Ru(s) 1.23 1.29 -0.25; Ru(s) 1.22 -1.45 -0.27; Ru(s) 8.38 -1.44 0.11; Ru(s) -1.41 1.33 0.02; Ru(s) 3.48 -0.07 0.11; Ru(s) 3.46 -2.87 0.10; Ru(s) 6.13 -2.78 -0.26; Ru(s) 6.10 -0.08 -0.28"}}, "run_times": ["a search for a fragment's poses with the learned potential PET-MAD (73 atoms): 449 s on 16 vCPUs (AMD EPYC).", "a search for a step's saddles with the learned potential PET-MAD (74 atoms): 1,788 s on 16 vCPUs (Intel Xeon).", "rev-vdW-DF2 search for a saddle and its ends in our DFT code, with the learned potential PET-MAD choosing the steps (74 atoms): 701 s on 16 vCPUs (Intel Xeon).", "rev-vdW-DF2 relaxation of a slab in our DFT code (56 atoms): 27 s on 16 vCPUs (AMD EPYC).", "rev-vdW-DF2 single point on a slab in our DFT code, with a search for lower electronic states, 3 runs (56 to 74 atoms): 19 to 386 s each on 16 vCPUs (AMD EPYC).", "r²SCAN+rVV10 single point on a slab in our DFT code, with a search for lower electronic states, 2 runs (56 to 74 atoms): 107 to 278 s each on 16 vCPUs (AMD EPYC, Intel Xeon).", "optB88-vdW single point on a slab in our DFT code, with a search for lower electronic states, 2 runs (56 to 74 atoms): 68 to 84 s each on 16 vCPUs (Intel Xeon).", "RPBE single point on a slab in our DFT code, with a search for lower electronic states, 2 runs (56 to 74 atoms): 29 to 36 s each on 16 vCPUs (AMD EPYC).", "searches for saddles and their ends with a learned potential, and not DFT (74 atoms): 22 s on one shared H100.", "rev-vdW-DF2 force constants of an adsorbate by finite differences in our DFT code, 3 runs (74 atoms): 466 to 658 s each on 16 vCPUs (AMD EPYC)."]}